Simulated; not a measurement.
{"formula": "Li3NiCoMnO6", "space_group": "C2", "property": "the optical frequencies, with the atoms that move in each", "method": {"name": "lattice dynamics at Γ, starting from the crystal as relaxed in vdW-DF-cx", "program": "VASP 6.6.1", "run_in": "vdW-DF-cx", "as_run": ["VASP calculated the vibrations at Γ from displacements in vdW-DF-cx, for the relaxed crystal, in its magnetic order."], "in_general": "The harmonic frequencies at the zone centre of the primitive cell are calculated in the ground state's own method and magnetic order, for a metal or an insulator. They leave out the longitudinal shift, anharmonicity and the rest of the zone, so they can't show that a crystal is stable. Against 15 or more crystals' measurements, r²SCAN's and HSE06's highest frequency was typically 2 or 3% off, more if soft. Our DFT code gives the force constants, or VASP the forces on displaced atoms, from which our own scripts take them. The scripts impose the crystal's symmetry and the acoustic sum rule, and find the modes.", "caveats": ["The real crystal has Ni, Co and Mn mixed on one site. This is an ordered model of it."]}, "notes": ["VASP calculated the vibrations at Γ from displacements in vdW-DF-cx, for the relaxed crystal, in its magnetic order."], "structure": {"cell": {"a": 4.949, "b": 8.569, "c": 4.992, "beta": 109.4}, "sites": [["Li", "2a", 0, 0, 0], ["Li", "2a", 0, 0.3282, 0], ["Li", "2a", 0, 0.6697, 0], ["Ni", "2b", 0, 0.165, 0.5], ["Co", "2b", 0, 0.832, 0.5], ["Mn", "2b", 0, 0.4984, 0.5], ["O", "4c", 0.2251, 0.6643, 0.7257], ["O", "4c", 0.249, 0.4904, 0.2774], ["O", "4c", 0.2484, 0.3409, 0.723]], "relaxed_in": "vdW-DF-cx", "starting_structure": "a calculated one from the Materials Project"}, "values": {"lowest_optical_vibration_at_Γ_in_cm⁻¹": 184, "highest_vibration_at_Γ_without_the_longitudinal_shift_in_cm⁻¹": 580}, "notes_on_the_results": {"notes": ["Optical vibrations at Γ in cm⁻¹, each with the element that has the largest share of its kinetic energy: 184 (66% Ni), 236 (89% Li), 252 (85% Li), 254 (41% Mn), 266 (68% Ni), 273 (54% Ni), 305 (34% Mn), 311 (42% Mn), 324 (84% Li), 347 (76% Li), 362 (92% Li), 377 (57% O), 381 (72% O), 382 (59% O), 384 (45% Li), 394 (55% Li), 409 (67% Li), 428 (48% O), 437 (87% O), 439 (84% O), 454 (72% O), 455 (85% O), 456 (89% O), 484 (96% O), 486 (70% O), 488 (62% O), 498 (89% O), 507 (95% O), 520 (74% O), 522 (79% O), 532 (38% O), 541 (99% O), 580 (100% O). In a polar crystal these are the transverse frequencies.", "Each element's frequency in cm⁻¹, if one of its atoms moved in every primitive cell, all in step, with the other atoms held, as a root mean square over sites and directions: Li 359, Ni 249, Co 346, Mn 330 and O 449. The root mean square of all the frequencies at Γ, with the three acoustic ones as zero, is 397 cm⁻¹."]}, "run_times": {"this_calculation": ["VASP, vdW-DF-cx forces in one displaced cell for Γ phonons, 54 runs (12 atoms, 448 k-points, spin-polarised): 5.8 to 22 min each on 16 vCPUs, summing to 8.8 h."]}}